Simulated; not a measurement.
{"formula": "MgAs2O6", "space_group": "P-31m", "property": "effective masses", "method": {"name": "r²SCAN without spin–orbit coupling or phonons, as the bare bands' conductivity masses, averaged over each edge's carriers at 300 K", "program": "The DFT code and BoltzTraP2 26.3.1", "known_error": "We have no test on bands as narrow as its holes', whose masses depend strongly on the functional, and whose real carriers often hop as small polarons, while in our tests the electrons' masses of 12 semiconductors were 8% off HSE06's."}, "notes": ["A carrier's mass is the harmonic mean over directions.", "The distance to the next band is the least at one k-point, among the states within 0.1 eV of the edge.", "Coordinates of k are in the reciprocal axes of the conventional cell.", "The remaining notes are on the crystal's structure and ground state.", "The gap in r²SCAN is typically 20 to 30% too narrow, by our tests."], "caution": "The crystal's structure or ground state is in some doubt; see the notes after the results.", "structure": {"cell": {"a": 4.772, "c": 4.546}, "sites": [["Mg", "1a", 0, 0, 0], ["As", "2d", "1/3", "2/3", 0.5], ["O", "6k", 0.3631, 0, 0.2774]], "relaxed_in": "r²SCAN", "starting_structure": "a calculated one, made by putting other elements into a structure from the Materials Project or the Crystallography Open Database and relaxing it with the learned potential PET-OMat"}, "values": {"electron_mass_mₑ": 0.4, "electron_masses_by_direction_mₑ": {"in the ab plane": 0.36, "along c": 0.51}, "electron_density_of_states_mass_mₑ": 0.4, "effective_density_of_conduction_states_at_300_K_per_cm3": 6.3e+18, "conduction_bottom_at": "Γ", "distance_to_the_next_conduction_band_eV": 1.92, "hole_mass_mₑ": 3.8, "hole_masses_by_direction_mₑ": {"in the ab plane": 11, "along c": 1.6}, "hole_density_of_states_mass_mₑ": 16, "effective_density_of_valence_states_at_300_K_per_cm3": 1.5e+21, "valence_top_at": "near k = (0.3, 0, 0)", "distance_to_the_next_valence_band_eV": 0.07}, "ground_state": {"method": "r²SCAN", "program": "dft", "energy_above_hull_meV_per_atom": 0, "magnetic_order": "none"}, "notes_on_the_results": {"notes": ["The remaining notes are on the crystal's structure and ground state.", "Learned potentials relaxed some other structures of this formula and put them higher, and DFT didn't calculate them, so one may still be lower."]}, "run_times": {"this_property": ["r²SCAN single point with band energies, 3 runs (9 atoms, 5×5×5 k-mesh): from 5 s (bands at 1 k-point) to 14 s (bands at 260 k-points) on 4 vCPUs (AMD EPYC), summing to 27 s.", "r²SCAN single point with band energies, 3 runs (9 atoms, 5×5×5 k-mesh): from 4 s to 9 s (both of those: bands at 320 k-points) on 16 vCPUs (AMD EPYC), summing to 21 s.", "BoltzTraP2, band interpolation and Boltzmann transport (9 atoms, 4 bands, 613 irreducible k-points): 16 s on 4 vCPUs (AMD EPYC).", "Together these used 8.5 vCPU-minutes."]}}